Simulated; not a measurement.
{"formula": "Y3SbO7", "space_group": "Cmcm", "property": "Mössbauer parameters", "of": {"nucleus": "121Sb"}, "method": {"name": "r²SCAN", "program": "dft", "known_error": "In our tests its isomer shifts missed 16 measured ones by 0.5 mm/s on average, and its quadrupole couplings missed 83 measured ones of various elements, three of them Sb's, by 10% in the median."}, "notes": ["The parameters are for atoms at rest. The coupling is eQVzz, for a tabulated quadrupole moment Q of −543 mb (Stone, IAEA, INDC(NDS)-0833, 2021).", "The isomer shift is against InSb, from the density at the nucleus by a straight line that is fitted to measured shifts. In our tests that line put InSb itself at +0.47 mm/s, and not at zero. How well it ranks similar crystals hasn't been tested.", "Spin–orbit coupling is left out, which can move the gradients at and beside Sb. In our tests it moved some heavy elements' by next to nothing, and Bi's in Bi₂Se₃ by over half.", "The remaining notes are on the crystal's structure and ground state.", "The gap in r²SCAN is typically 20 to 30% too narrow, by our tests."], "caution": "The crystal's structure or ground state is in some doubt; see the notes after the results.", "values": {"sites": {"Sb": {"isomer_shift_mm_per_s": 8.19, "quadrupole_coupling_mm_per_s": -5.86, "Vzz_1e21_V_per_m2": 13.4, "asymmetry": 0.32, "Vzz_axis": "along c"}}}, "structure": {"cell": {"a": 7.421, "b": 10.495, "c": 7.462}, "sites": [["Y", "4a", 0, 0, 0], ["Y", "8g", 0.2343, 0.2657, 0.25], ["Sb", "4b", 0, 0.5, 0], ["O", "4c", 0, 0.1377, 0.25], ["O", "4c", 0, 0.4321, 0.25], ["O", "4c", 0, 0.8704, 0.25], ["O", "16h", 0.196, 0.3755, 0.53]], "relaxed_in": "r²SCAN", "starting_structure": "a calculated one from the Materials Project"}, "ground_state": {"method": "r²SCAN", "program": "dft", "energy_above_hull_meV_per_atom": 0, "magnetic_order": "none"}, "notes_on_the_results": {"notes": ["By Löwdin's projections, Sb's valence shell holds 0.97 s and 1.77 p electrons, of which the p orbital along the axis of Vzz holds 0.58 electrons, and the two across it 0.60 each on average. These counts move charge from anions to cations, so they compare only between sites with like neighbours, and to about 0.03 electron. So small an imbalance says little about the gradient. In a few test crystals an s electron was worth about −19 mm/s of shift, and a p electron +1.", "The remaining notes are on the crystal's structure and ground state.", "Learned potentials relaxed some other structures of this formula and put them higher, and DFT didn't calculate them, so one may still be lower."]}, "run_times": {"this_property": ["r²SCAN single point with electric field gradients (22 atoms, 128 k-points): 11 s on 4 vCPUs (AMD EPYC).", "r²SCAN single point (22 atoms, 128 k-points): 16 s on 4 vCPUs (AMD EPYC).", "Together these used 1.8 vCPU-minutes."]}}